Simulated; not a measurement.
{"series": "infrared bands: on several surfaces: SiPh(OMe)₃ binds at X–H and loses OMe as MeOH", "what_changes": "the surface", "about": "These values are gathered from the members' own records, and the series may have further members that aren't given here. A pair of members is compared in the methods that have both. The methods disagree on it if two put it in opposite orders, each by more than any stated margin, and it's otherwise too close to tell if one is within that margin. Signs are counted likewise. A percentage is null where the mean size is within the margin. Agreement between methods doesn't show that they're right.", "quantities": [{"quantity": "the harmonic wavenumber of the mean C–H stretch of CH on two C, after the step, in cm⁻¹", "methods_and_checks": [{"for": ["Si(100)-(2×1), with one H on each dimer atom"], "about": "Plane-wave PAW DFT on slabs in VASP 6.6.1, with each method's force constants at its own minimum, for the atoms around the named group alone. In the quantity's name, M stands for an added group's central atom, A for one of the face's own atoms other than C, N, O or a chalcogen, and Hal for a halogen. A mean is over r²SCAN+rVV10's modes of that motion, by our code's assignment, whatever their phase or intensity, so neither it nor a highest mode need be where a member's band peaks. The other methods' modes are matched to those. Anharmonicity, which these values lack, lowers a stretch of H by about 4%, or more if it's hydrogen-bonded. Against 31 measured bands of groups on semiconductors, r²SCAN+rVV10's wavenumbers (with anharmonicity for stretches of H, and otherwise harmonic) are a median 0.6% off, or 12 cm⁻¹, with 12 too high. 30 are within 6%, and the worst is 7% off. Of 23 differences of 20 cm⁻¹ or more between like bands, 23 have the right sign, and their median error is 30%. That passed our marks, which were a median of 2.5%, nine in ten within 6%, four signs in five, and differences to 50%."}, {"for": ["amorphous SiO₂ with 4.1 OH per nm²", "hydroxylated α-Al₂O₃(0001), with 15.3 bridging OH per nm²", "α-cristobalite SiO₂(101) with 4.9 single silanols per nm²", "β-Si₃N₄(0001) with 6.0 NH₂ and 6.0 NH per nm²"], "about": "Plane-wave PAW DFT on slabs in VASP 6.6.1, with each method's force constants at its own minimum, for the atoms around the named group alone. In the quantity's name, M stands for an added group's central atom, A for one of the face's own atoms other than C, N, O or a chalcogen, and Hal for a halogen. A mean is over r²SCAN+rVV10's modes of that motion, by our code's assignment, whatever their phase or intensity, so neither it nor a highest mode need be where a member's band peaks. The other methods' modes are matched to those. Anharmonicity, which these values lack, lowers a stretch of H by about 4%, or more if it's hydrogen-bonded. Against 27 measured bands of groups on oxides and nitrides, mostly as powders or films, r²SCAN+rVV10's wavenumbers (with anharmonicity for stretches of H, and otherwise harmonic) are a median 1.5% off, or 27 cm⁻¹, with 11 too high. 25 are within 6%, and the worst is 9% off. Of 24 differences of 20 cm⁻¹ or more between like bands, 19 have the right sign, and their median error is 60%. 2 more measured bands couldn't be matched with a calculated one. 1 hadn't finished, and couldn't turn the verdict. That missed our marks, which were a median of 2.5%, nine in ten within 6%, four signs in five, and differences to 50%."}], "members": [{"member": "Si(100)-(2×1), with one H on each dimer atom", "r²SCAN+rVV10": 3152.0, "rev-vdW-DF2": 3073.0, "PBEsol": 3079.0}, {"member": "amorphous SiO₂ with 4.1 OH per nm²", "r²SCAN+rVV10": 3154.0, "rev-vdW-DF2": 3075.0, "PBEsol": 3091.0}, {"member": "hydroxylated α-Al₂O₃(0001), with 15.3 bridging OH per nm²", "r²SCAN+rVV10": 3152.0, "rev-vdW-DF2": 3072.0, "PBEsol": 3083.0}, {"member": "α-cristobalite SiO₂(101) with 4.9 single silanols per nm²", "r²SCAN+rVV10": 3159.0, "rev-vdW-DF2": 3081.0, "PBEsol": 3088.0}, {"member": "β-Si₃N₄(0001) with 6.0 NH₂ and 6.0 NH per nm²", "r²SCAN+rVV10": 3150.0, "rev-vdW-DF2": 3071.0, "PBEsol": 3079.0}], "agreement": {"margin": 10.0, "all methods": {"on_each_member's_sign": {"agree": 5, "disagree": 0}, "on_each_pair's_order": {"agree": 0, "disagree": 0, "too_close_to_tell": 10}}, "rev-vdW-DF2 against r²SCAN+rVV10": {"on_each_member's_sign": {"agree": 5, "disagree": 0}, "on_each_pair's_order": {"agree": 0, "disagree": 0, "too_close_to_tell": 10}, "mean_difference": -79.0, "mean_absolute_difference_as_percent_of_the_mean_size": 2.5, "mean_absolute_difference_in_changes_between_members_as_percent_of_their_mean_size": null}, "PBEsol against r²SCAN+rVV10": {"on_each_member's_sign": {"agree": 5, "disagree": 0}, "on_each_pair's_order": {"agree": 0, "disagree": 0, "too_close_to_tell": 10}, "mean_difference": -69.4, "mean_absolute_difference_as_percent_of_the_mean_size": 2.2, "mean_absolute_difference_in_changes_between_members_as_percent_of_their_mean_size": null}}}, {"quantity": "the harmonic wavenumber of the mean C–H stretch of CH₃ on O, after the step, in cm⁻¹", "methods_and_checks": [{"for": ["Si(100)-(2×1), with one H on each dimer atom"], "about": "Plane-wave PAW DFT on slabs in VASP 6.6.1, with each method's force constants at its own minimum, for the atoms around the named group alone. In the quantity's name, M stands for an added group's central atom, A for one of the face's own atoms other than C, N, O or a chalcogen, and Hal for a halogen. A mean is over r²SCAN+rVV10's modes of that motion, by our code's assignment, whatever their phase or intensity, so neither it nor a highest mode need be where a member's band peaks. The other methods' modes are matched to those. Anharmonicity, which these values lack, lowers a stretch of H by about 4%, or more if it's hydrogen-bonded. Against 31 measured bands of groups on semiconductors, r²SCAN+rVV10's wavenumbers (with anharmonicity for stretches of H, and otherwise harmonic) are a median 0.6% off, or 12 cm⁻¹, with 12 too high. 30 are within 6%, and the worst is 7% off. Of 23 differences of 20 cm⁻¹ or more between like bands, 23 have the right sign, and their median error is 30%. That passed our marks, which were a median of 2.5%, nine in ten within 6%, four signs in five, and differences to 50%."}, {"for": ["amorphous SiO₂ with 4.1 OH per nm²", "hydroxylated α-Al₂O₃(0001), with 15.3 bridging OH per nm²", "α-cristobalite SiO₂(101) with 4.9 single silanols per nm²", "β-Si₃N₄(0001) with 6.0 NH₂ and 6.0 NH per nm²"], "about": "Plane-wave PAW DFT on slabs in VASP 6.6.1, with each method's force constants at its own minimum, for the atoms around the named group alone. In the quantity's name, M stands for an added group's central atom, A for one of the face's own atoms other than C, N, O or a chalcogen, and Hal for a halogen. A mean is over r²SCAN+rVV10's modes of that motion, by our code's assignment, whatever their phase or intensity, so neither it nor a highest mode need be where a member's band peaks. The other methods' modes are matched to those. Anharmonicity, which these values lack, lowers a stretch of H by about 4%, or more if it's hydrogen-bonded. Against 27 measured bands of groups on oxides and nitrides, mostly as powders or films, r²SCAN+rVV10's wavenumbers (with anharmonicity for stretches of H, and otherwise harmonic) are a median 1.5% off, or 27 cm⁻¹, with 11 too high. 25 are within 6%, and the worst is 9% off. Of 24 differences of 20 cm⁻¹ or more between like bands, 19 have the right sign, and their median error is 60%. 2 more measured bands couldn't be matched with a calculated one. 1 hadn't finished, and couldn't turn the verdict. That missed our marks, which were a median of 2.5%, nine in ten within 6%, four signs in five, and differences to 50%."}], "members": [{"member": "Si(100)-(2×1), with one H on each dimer atom", "r²SCAN+rVV10": 3039.0, "rev-vdW-DF2": 2953.0, "PBEsol": 2960.0}, {"member": "amorphous SiO₂ with 4.1 OH per nm²", "r²SCAN+rVV10": 3067.0, "rev-vdW-DF2": 2984.0, "PBEsol": 2991.0}, {"member": "hydroxylated α-Al₂O₃(0001), with 15.3 bridging OH per nm²", "r²SCAN+rVV10": 3048.0, "rev-vdW-DF2": 2961.0, "PBEsol": 2976.0}, {"member": "α-cristobalite SiO₂(101) with 4.9 single silanols per nm²", "r²SCAN+rVV10": 3082.0, "rev-vdW-DF2": 2998.0, "PBEsol": 3003.0}, {"member": "β-Si₃N₄(0001) with 6.0 NH₂ and 6.0 NH per nm²", "r²SCAN+rVV10": 3039.0, "rev-vdW-DF2": 2956.0, "PBEsol": 2964.0}], "agreement": {"margin": 10.0, "all methods": {"on_each_member's_sign": {"agree": 5, "disagree": 0}, "on_each_pair's_order": {"agree": 7, "disagree": 0, "too_close_to_tell": 3}}, "rev-vdW-DF2 against r²SCAN+rVV10": {"on_each_member's_sign": {"agree": 5, "disagree": 0}, "on_each_pair's_order": {"agree": 7, "disagree": 0, "too_close_to_tell": 3}, "mean_difference": -84.6, "mean_absolute_difference_as_percent_of_the_mean_size": 2.8, "mean_absolute_difference_in_changes_between_members_as_percent_of_their_mean_size": 9.6}, "PBEsol against r²SCAN+rVV10": {"on_each_member's_sign": {"agree": 5, "disagree": 0}, "on_each_pair's_order": {"agree": 7, "disagree": 0, "too_close_to_tell": 3}, "mean_difference": -76.2, "mean_absolute_difference_as_percent_of_the_mean_size": 2.5, "mean_absolute_difference_in_changes_between_members_as_percent_of_their_mean_size": 15.8}}}, {"quantity": "the harmonic wavenumber of the mean umbrella of CH₃ on O, after the step, in cm⁻¹", "methods_and_checks": [{"for": ["Si(100)-(2×1), with one H on each dimer atom"], "about": "Plane-wave PAW DFT on slabs in VASP 6.6.1, with each method's force constants at its own minimum, for the atoms around the named group alone. In the quantity's name, M stands for an added group's central atom, A for one of the face's own atoms other than C, N, O or a chalcogen, and Hal for a halogen. A mean is over r²SCAN+rVV10's modes of that motion, by our code's assignment, whatever their phase or intensity, so neither it nor a highest mode need be where a member's band peaks. The other methods' modes are matched to those. Anharmonicity, which these values lack, lowers a stretch of H by about 4%, or more if it's hydrogen-bonded. Against 31 measured bands of groups on semiconductors, r²SCAN+rVV10's wavenumbers (with anharmonicity for stretches of H, and otherwise harmonic) are a median 0.6% off, or 12 cm⁻¹, with 12 too high. 30 are within 6%, and the worst is 7% off. Of 23 differences of 20 cm⁻¹ or more between like bands, 23 have the right sign, and their median error is 30%. That passed our marks, which were a median of 2.5%, nine in ten within 6%, four signs in five, and differences to 50%."}, {"for": ["amorphous SiO₂ with 4.1 OH per nm²", "hydroxylated α-Al₂O₃(0001), with 15.3 bridging OH per nm²", "α-cristobalite SiO₂(101) with 4.9 single silanols per nm²", "β-Si₃N₄(0001) with 6.0 NH₂ and 6.0 NH per nm²"], "about": "Plane-wave PAW DFT on slabs in VASP 6.6.1, with each method's force constants at its own minimum, for the atoms around the named group alone. In the quantity's name, M stands for an added group's central atom, A for one of the face's own atoms other than C, N, O or a chalcogen, and Hal for a halogen. A mean is over r²SCAN+rVV10's modes of that motion, by our code's assignment, whatever their phase or intensity, so neither it nor a highest mode need be where a member's band peaks. The other methods' modes are matched to those. Anharmonicity, which these values lack, lowers a stretch of H by about 4%, or more if it's hydrogen-bonded. Against 27 measured bands of groups on oxides and nitrides, mostly as powders or films, r²SCAN+rVV10's wavenumbers (with anharmonicity for stretches of H, and otherwise harmonic) are a median 1.5% off, or 27 cm⁻¹, with 11 too high. 25 are within 6%, and the worst is 9% off. Of 24 differences of 20 cm⁻¹ or more between like bands, 19 have the right sign, and their median error is 60%. 2 more measured bands couldn't be matched with a calculated one. 1 hadn't finished, and couldn't turn the verdict. That missed our marks, which were a median of 2.5%, nine in ten within 6%, four signs in five, and differences to 50%."}], "members": [{"member": "Si(100)-(2×1), with one H on each dimer atom", "r²SCAN+rVV10": 1464.0, "rev-vdW-DF2": 1421.0, "PBEsol": 1397.0}, {"member": "amorphous SiO₂ with 4.1 OH per nm²", "r²SCAN+rVV10": 1474.0, "rev-vdW-DF2": 1430.0, "PBEsol": 1411.0}, {"member": "hydroxylated α-Al₂O₃(0001), with 15.3 bridging OH per nm²", "r²SCAN+rVV10": 1475.0, "rev-vdW-DF2": 1430.0, "PBEsol": 1411.0}, {"member": "α-cristobalite SiO₂(101) with 4.9 single silanols per nm²", "r²SCAN+rVV10": 1475.0, "rev-vdW-DF2": 1431.0, "PBEsol": 1410.0}, {"member": "β-Si₃N₄(0001) with 6.0 NH₂ and 6.0 NH per nm²", "r²SCAN+rVV10": 1465.0, "rev-vdW-DF2": 1425.0, "PBEsol": 1403.0}], "agreement": {"margin": 10.0, "all methods": {"on_each_member's_sign": {"agree": 5, "disagree": 0}, "on_each_pair's_order": {"agree": 0, "disagree": 0, "too_close_to_tell": 10}}, "rev-vdW-DF2 against r²SCAN+rVV10": {"on_each_member's_sign": {"agree": 5, "disagree": 0}, "on_each_pair's_order": {"agree": 0, "disagree": 0, "too_close_to_tell": 10}, "mean_difference": -43.2, "mean_absolute_difference_as_percent_of_the_mean_size": 2.9, "mean_absolute_difference_in_changes_between_members_as_percent_of_their_mean_size": null}, "PBEsol against r²SCAN+rVV10": {"on_each_member's_sign": {"agree": 5, "disagree": 0}, "on_each_pair's_order": {"agree": 2, "disagree": 0, "too_close_to_tell": 8}, "mean_difference": -64.2, "mean_absolute_difference_as_percent_of_the_mean_size": 4.4, "mean_absolute_difference_in_changes_between_members_as_percent_of_their_mean_size": null}}}, {"quantity": "the harmonic wavenumber of the highest heavy-atom stretch of CH₃ on O, after the step, in cm⁻¹", "methods_and_checks": [{"for": ["Si(100)-(2×1), with one H on each dimer atom"], "about": "Plane-wave PAW DFT on slabs in VASP 6.6.1, with each method's force constants at its own minimum, for the atoms around the named group alone. In the quantity's name, M stands for an added group's central atom, A for one of the face's own atoms other than C, N, O or a chalcogen, and Hal for a halogen. A mean is over r²SCAN+rVV10's modes of that motion, by our code's assignment, whatever their phase or intensity, so neither it nor a highest mode need be where a member's band peaks. The other methods' modes are matched to those. Anharmonicity, which these values lack, lowers a stretch of H by about 4%, or more if it's hydrogen-bonded. Against 31 measured bands of groups on semiconductors, r²SCAN+rVV10's wavenumbers (with anharmonicity for stretches of H, and otherwise harmonic) are a median 0.6% off, or 12 cm⁻¹, with 12 too high. 30 are within 6%, and the worst is 7% off. Of 23 differences of 20 cm⁻¹ or more between like bands, 23 have the right sign, and their median error is 30%. That passed our marks, which were a median of 2.5%, nine in ten within 6%, four signs in five, and differences to 50%."}, {"for": ["amorphous SiO₂ with 4.1 OH per nm²", "hydroxylated α-Al₂O₃(0001), with 15.3 bridging OH per nm²", "β-Si₃N₄(0001) with 6.0 NH₂ and 6.0 NH per nm²"], "about": "Plane-wave PAW DFT on slabs in VASP 6.6.1, with each method's force constants at its own minimum, for the atoms around the named group alone. In the quantity's name, M stands for an added group's central atom, A for one of the face's own atoms other than C, N, O or a chalcogen, and Hal for a halogen. A mean is over r²SCAN+rVV10's modes of that motion, by our code's assignment, whatever their phase or intensity, so neither it nor a highest mode need be where a member's band peaks. The other methods' modes are matched to those. Anharmonicity, which these values lack, lowers a stretch of H by about 4%, or more if it's hydrogen-bonded. Against 27 measured bands of groups on oxides and nitrides, mostly as powders or films, r²SCAN+rVV10's wavenumbers (with anharmonicity for stretches of H, and otherwise harmonic) are a median 1.5% off, or 27 cm⁻¹, with 11 too high. 25 are within 6%, and the worst is 9% off. Of 24 differences of 20 cm⁻¹ or more between like bands, 19 have the right sign, and their median error is 60%. 2 more measured bands couldn't be matched with a calculated one. 1 hadn't finished, and couldn't turn the verdict. That missed our marks, which were a median of 2.5%, nine in ten within 6%, four signs in five, and differences to 50%."}], "members": [{"member": "Si(100)-(2×1), with one H on each dimer atom", "r²SCAN+rVV10": 1100.0, "rev-vdW-DF2": 1068.0, "PBEsol": 1092.0}, {"member": "amorphous SiO₂ with 4.1 OH per nm²", "r²SCAN+rVV10": 1106.0, "rev-vdW-DF2": 1077.0, "PBEsol": 1101.0}, {"member": "hydroxylated α-Al₂O₃(0001), with 15.3 bridging OH per nm²", "r²SCAN+rVV10": 1104.0, "rev-vdW-DF2": 1075.0, "PBEsol": 1098.0}, {"member": "β-Si₃N₄(0001) with 6.0 NH₂ and 6.0 NH per nm²", "r²SCAN+rVV10": 1093.0, "rev-vdW-DF2": 1064.0, "PBEsol": 1098.0}], "agreement": {"margin": 10.0, "all methods": {"on_each_member's_sign": {"agree": 4, "disagree": 0}, "on_each_pair's_order": {"agree": 0, "disagree": 0, "too_close_to_tell": 6}}, "rev-vdW-DF2 against r²SCAN+rVV10": {"on_each_member's_sign": {"agree": 4, "disagree": 0}, "on_each_pair's_order": {"agree": 2, "disagree": 0, "too_close_to_tell": 4}, "mean_difference": -29.8, "mean_absolute_difference_as_percent_of_the_mean_size": 2.7, "mean_absolute_difference_in_changes_between_members_as_percent_of_their_mean_size": null}, "PBEsol against r²SCAN+rVV10": {"on_each_member's_sign": {"agree": 4, "disagree": 0}, "on_each_pair's_order": {"agree": 0, "disagree": 0, "too_close_to_tell": 6}, "mean_difference": -3.5, "mean_absolute_difference_as_percent_of_the_mean_size": 0.5, "mean_absolute_difference_in_changes_between_members_as_percent_of_their_mean_size": null}}}, {"quantity": "the harmonic wavenumber of the mean O–H stretch of hydrogen-bonded OH on A, after the step, in cm⁻¹", "methods_and_checks": ["Plane-wave PAW DFT on slabs in VASP 6.6.1, with each method's force constants at its own minimum, for the atoms around the named group alone. In the quantity's name, M stands for an added group's central atom, A for one of the face's own atoms other than C, N, O or a chalcogen, and Hal for a halogen. A mean is over r²SCAN+rVV10's modes of that motion, by our code's assignment, whatever their phase or intensity, so neither it nor a highest mode need be where a member's band peaks. The other methods' modes are matched to those. Anharmonicity, which these values lack, lowers a stretch of H by about 4%, or more if it's hydrogen-bonded. Against 27 measured bands of groups on oxides and nitrides, mostly as powders or films, r²SCAN+rVV10's wavenumbers (with anharmonicity for stretches of H, and otherwise harmonic) are a median 1.5% off, or 27 cm⁻¹, with 11 too high. 25 are within 6%, and the worst is 9% off. Of 24 differences of 20 cm⁻¹ or more between like bands, 19 have the right sign, and their median error is 60%. 2 more measured bands couldn't be matched with a calculated one. 1 hadn't finished, and couldn't turn the verdict. That missed our marks, which were a median of 2.5%, nine in ten within 6%, four signs in five, and differences to 50%."], "members": [{"member": "amorphous SiO₂ with 4.1 OH per nm²", "note": "Here it's the mean O–H stretch of hydrogen-bonded OH on Si.", "r²SCAN+rVV10": 3474.0, "rev-vdW-DF2": 3327.0, "PBEsol": 3278.0}, {"member": "α-cristobalite SiO₂(101) with 4.9 single silanols per nm²", "note": "Here it's the mean O–H stretch of hydrogen-bonded OH on Si.", "r²SCAN+rVV10": 3463.0, "rev-vdW-DF2": 3319.0, "PBEsol": 3206.0}], "agreement": {"margin": 10.0, "all methods": {"on_each_member's_sign": {"agree": 2, "disagree": 0}, "on_each_pair's_order": {"agree": 0, "disagree": 0, "too_close_to_tell": 1}}, "rev-vdW-DF2 against r²SCAN+rVV10": {"on_each_member's_sign": {"agree": 2, "disagree": 0}, "on_each_pair's_order": {"agree": 0, "disagree": 0, "too_close_to_tell": 1}, "mean_difference": -146.0, "mean_absolute_difference_as_percent_of_the_mean_size": 4.2, "mean_absolute_difference_in_changes_between_members_as_percent_of_their_mean_size": 27.3}, "PBEsol against r²SCAN+rVV10": {"on_each_member's_sign": {"agree": 2, "disagree": 0}, "on_each_pair's_order": {"agree": 1, "disagree": 0}, "mean_difference": -226.0, "mean_absolute_difference_as_percent_of_the_mean_size": 6.5, "mean_absolute_difference_in_changes_between_members_as_percent_of_their_mean_size": 554.5}}}]}